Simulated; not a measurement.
{"formula": "MgHgI2", "space_group": "R-3m", "property": "effective masses", "method": {"name": "r²SCAN+rVV10 without spin–orbit coupling or phonons, as the bare bands' conductivity masses, averaged over each edge's carriers at 300 K", "program": "The DFT code and BoltzTraP2 26.3.1", "known_error": "In our tests against HSE06 with spin–orbit coupling, r²SCAN's mean masses were 8% off for the electrons of 12 semiconductors and 13% off for the holes of nine, which were mostly too light."}, "notes": ["A carrier's mass is the harmonic mean over directions.", "The distance to the next band is the least at one k-point, among the states within 0.1 eV of the edge.", "Spin–orbit coupling on its heavy atoms can change the masses markedly.", "Coordinates of k are in the reciprocal axes of the conventional cell.", "The remaining notes are on the crystal's structure and ground state.", "The gap of a halide in r²SCAN+rVV10 is typically 25 to 35% too narrow, by our tests."], "caution": "The crystal's structure or ground state is in some doubt; see the notes after the results.", "values": {"electron_mass_mₑ": 0.42, "electron_masses_by_direction_mₑ": {"in the ab plane": 0.34, "along c": 0.75}, "electron_density_of_states_mass_mₑ": 0.97, "effective_density_of_conduction_states_at_300_K_per_cm3": 2.4e+19, "conduction_bottom_at": "zone-boundary point k = (0.5, 0, 0.5)", "distance_to_the_next_conduction_band_eV": 0.67, "hole_mass_mₑ": 1.4, "hole_masses_by_direction_mₑ": {"in the ab plane": 0.93, "along c": 19}, "hole_density_of_states_mass_mₑ": 3.8, "effective_density_of_valence_states_at_300_K_per_cm3": 1.9e+20, "valence_top_at": "near k = (0.33, 0.33, 0.33)", "distance_to_the_next_valence_band_eV": 1.53}, "structure": {"cell": {"a": 4.091, "c": 33.206}, "sites": [["Mg", "3a", 0, 0, 0], ["Hg", "3b", 0, 0, 0.5], ["I", "6c", 0, 0, 0.3843]], "relaxed_in": "r²SCAN+rVV10", "starting_structure": "a calculated one from the Alexandria database"}, "ground_state": {"method": "r²SCAN+rVV10", "program": "dft", "energy_above_hull_meV_per_atom": 129, "magnetic_order": "none"}, "notes_on_the_results": {"notes": ["The remaining notes are on the crystal's structure and ground state.", "The crystal's strongest bonds, judged by their lengths, formed layers before its relaxation, and now form a three-dimensional network."]}, "run_times": {"this_property": ["r²SCAN+rVV10 single point with band energies, 4 runs (4 atoms, 100 k-points): from 9 s (bands at 1 k-point) to 23 s (bands at 180 k-points) on 4 vCPUs (Intel Xeon), summing to 57 s.", "r²SCAN+rVV10 single point with band energies, 3 runs (4 atoms, 100 k-points): from 7 s to 10 s (both of those: bands at 320 k-points) on 16 vCPUs (Intel Xeon), summing to 26 s.", "BoltzTraP2, band interpolation and Boltzmann transport (4 atoms, 2 bands, 609 irreducible k-points): 31 s on 4 vCPUs (AMD EPYC).", "Together these used 13 vCPU-minutes."]}}